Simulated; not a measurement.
{"title": "C₂H₅* → H* + C₂H₄(g), at two bonded surface atoms (Ga–C₂H₅ and bare As) on GaAs(110)", "sort": "β-hydride elimination", "process": "epitaxy on GaAs from the vapour, or its doping, pretreatment or contamination", "equation": "C₂H₅* → H* + C₂H₄(g)", "surface": "GaAs(110): unreconstructed, and the face of cleavage rather than the usual one of growth. It is clean but for the reacting site. The site is two bonded surface atoms (Ga and As), of which the first bears C₂H₅ and the second nothing. In the equation, * marks a group on the surface.", "series": [{"series": "β-hydride elimination, as the face changes (reaction: C₂H₅* → H* + C₂H₄(g); crystal: GaAs; cover of the other sites: none; other atom's group: nothing)", "what_changes": "the face", "here": "(110), at two bonded surface atoms (Ga–C₂H₅ and bare As)"}, {"series": "β-hydride elimination, as the reaction changes (crystal: GaAs; face: (110); cover of the other sites: none; site: two bonded surface atoms; other atom's group: nothing)", "what_changes": "the reaction", "here": "C₂H₅* → H* + C₂H₄(g), at two bonded surface atoms (Ga–C₂H₅ and bare As)"}, {"series": "β-hydride elimination, as the crystal changes (reaction: C₂H₅* → H* + C₂H₄(g); face: (110); cover of the other sites: none; site: two bonded surface atoms; other atom's group: nothing)", "what_changes": "the crystal", "here": "GaAs, at two bonded surface atoms (Ga–C₂H₅ and bare As)"}], "method": {"slab": "The slab has 5 atomic layers, and was built at the bulk's r²SCAN+rVV10 lattice constants. Its lowest layer is held, as is the underside's ending of H. The top's reconstruction and cover were chosen, and weren't tested against others. For this record DFT relaxed all but the 24 held atoms of the slab's 79 (Ga₃₀As₃₀C₂H₁₇), in a periodic cell of 11.98 by 11.30 Å at 90° (1.35 nm²) that is 25 Å high.", "dft": "Plane-wave PAW DFT in our DFT code, with a cutoff of 510 eV (around which the plane waves fade out), a 2×2 mesh of k-points shifted from Γ by 0.5 and 0.5 of a step, Gaussian smearing of 0.02 eV and a dipole correction. Each gas is one molecule in a box, at the same cutoff. Structures were converged on r²SCAN+rVV10's own forces, to 0.03 eV/Å unless a doubt says otherwise, by our optimiser, in which a learned potential only chooses the next point. Each energy is then a single point with a search for lower electronic states, magnetic ones included. The values in HSE06-D3(BJ), rev-vdW-DF2 and RPBE are such single points on r²SCAN+rVV10's structures, and not those methods' own minima or saddles. RPBE has no dispersion term, so can put a state that dispersion binds, as it does a large adsorbed molecule, far too high.", "search": "Paths were searched with the potential PET-MAD (PET-MAD-S 1.6, learned from r²SCAN without spin), with D3(BJ) added. From 4 choices of reacting atoms it relaxed 100 poses with the bonds half made, tried to climb from 13 of them to saddles, and drove the bonds from 10 other starts, and found 9 paths, repeats included. The choices were of these sorts: the group's β H atom goes to the Ga atom that bore the alkyl; the group's β H atom goes to a surface As atom that is bonded to its site; the group's β H atom goes to a surface As atom that is three or more bonds from its site. 3 of the lowest paths were then tried in DFT. The record gives one that runs downhill from the gas if there is one, and otherwise the lowest, preferring those without side reactions. Each saddle has a negative curvature in DFT, and was followed down on both sides. A lower path, or another reaction altogether, may exist.", "zero_point_terms": "They are harmonic, from the vibrations of 13 atoms at and around the reacting bonds, with all the others held. Each is for r²SCAN+rVV10's own states, and needn't suit a method whose value is between others.", "warnings": "The optimiser's points go through the program's interface for dynamics, which can warn of a trajectory's energy whenever the search jumps to an unrelated structure. A real change of electronic state at a given structure shows against its single point, and is then listed as a doubt."}, "known_errors": ["Too few measurements were found to check this sort of step. Against 2 barriers to ethylene's leaving from ethyl groups on Si(001), with and without Ge, with zero-point terms added and the lowest of our mechanisms for each, r²SCAN+rVV10 was off by 0.06 eV on average (3% of their mean size), and too high in 1. On the same structures the error was 0.17 eV (9%) in HSE06-D3(BJ), 0.16 eV (8%) in rev-vdW-DF2, 0.59 eV (31%) in RPBE. Both references rest on desorption peaks with an assumed prefactor, and are uncertain by about 15%.", "In 94 random steps of this kind, a second search with two to four times the tries found a path more than 0.1 eV lower, or one with no barrier, in 6, where barriers averaged 1.0 eV. Six slower ones hadn't ended, and neither search can find a mechanism that wasn't among its routes.", "On our structures, mostly of non-metals, VASP's single points repeated 133 of r²SCAN+rVV10's barriers to 0.008 eV on average (1% of their mean size), and 159 reaction energies to 0.012 eV (1%). A finer k-mesh moved such values by under 0.01 eV on average (under 1%), and by 0.17 eV at most.", "Energies are electronic ones, extrapolated to no smearing, with no zero-point, thermal or entropy terms and no spin–orbit coupling. They hold for this slab and coverage, and the slab's size wasn't varied for this case."], "reacting_bonds": {"site_and_mechanism": "the group's β H atom goes to a surface As atom that is bonded to its site", "bonds_to_form": ["H77–As3"], "bonds_to_break": ["C74–H77"], "bonds_free_to_break_or_stay": ["Ga5–C74", "Ga5–C73"]}, "outcome": "One saddle was found on the path. The path's largest rise is from the surface before the step to the products apart.", "values": [{"quantity": "barrier", "definition": "The energy of the saddle less that of the surface before the step.", "eV": {"r²SCAN+rVV10": 1.48, "HSE06-D3(BJ)": 1.52, "rev-vdW-DF2": 1.55, "RPBE": 1.63}, "agreement": "The slab's 3 methods with dispersion span 0.07 eV, or 5% of r²SCAN+rVV10's value.", "zero_point_term_to_add_eV": {"r²SCAN+rVV10": -0.19}}, {"quantity": "reverse barrier", "definition": "The energy of the saddle less that of the path's end.", "eV": {"r²SCAN+rVV10": 0.47, "HSE06-D3(BJ)": 0.49, "rev-vdW-DF2": 0.44, "RPBE": 0.52}, "agreement": "The slab's 3 methods with dispersion span 0.05 eV, or 11% of r²SCAN+rVV10's value.", "zero_point_term_to_add_eV": {"r²SCAN+rVV10": -0.02}}, {"quantity": "largest rise", "definition": "Each method's own largest rise from one state to a later one, between the reactants and the products, among the states that it calculated. In r²SCAN+rVV10 it's from the surface before the step to the products apart.", "eV": {"r²SCAN+rVV10": 1.53, "HSE06-D3(BJ)": 1.6, "rev-vdW-DF2": 1.55, "RPBE": 1.63}, "agreement": "The slab's 3 methods with dispersion span 0.07 eV, or 5% of r²SCAN+rVV10's value.", "zero_point_term_to_add_eV": {"r²SCAN+rVV10": -0.17}}, {"quantity": "reaction energy", "definition": "The energy of the products apart less that of the surface before the step. It's negative where the step releases energy. The surface after was relaxed from this path's end, and may not be in its lowest form.", "eV": {"r²SCAN+rVV10": 1.53, "HSE06-D3(BJ)": 1.6, "rev-vdW-DF2": 1.36, "RPBE": 0.99}, "agreement": "The slab's 3 methods with dispersion agree on the sign, and span 0.24 eV, or 16% of r²SCAN+rVV10's value. RPBE, without dispersion, has the same sign as r²SCAN+rVV10.", "zero_point_term_to_add_eV": {"r²SCAN+rVV10": -0.17}}, {"quantity": "reaction energy before anything leaves", "definition": "The energy of the path's end less that of the surface before the step.", "eV": {"r²SCAN+rVV10": 1.0, "HSE06-D3(BJ)": 1.04, "rev-vdW-DF2": 1.1, "RPBE": 1.11}, "agreement": "The slab's 3 methods with dispersion agree on the sign, and span 0.10 eV, or 10% of r²SCAN+rVV10's value. RPBE, without dispersion, has the same sign as r²SCAN+rVV10.", "zero_point_term_to_add_eV": {"r²SCAN+rVV10": -0.17}}, {"quantity": "desorption energy of what leaves", "definition": "The energy of the products apart less that of the path's end. It includes the surface's relaxation afterwards, and no barrier to it was searched for.", "eV": {"r²SCAN+rVV10": 0.53, "HSE06-D3(BJ)": 0.56, "rev-vdW-DF2": 0.25, "RPBE": -0.12}, "agreement": "The slab's 3 methods with dispersion agree on the sign, and span 0.31 eV, or 58% of r²SCAN+rVV10's value. RPBE, without dispersion, has the opposite sign to r²SCAN+rVV10.", "zero_point_term_to_add_eV": {"r²SCAN+rVV10": 0.0}}], "rate_constants": {"about": "log₁₀ of rates in s⁻¹ over one saddle at one site, by harmonic transition-state theory. Each takes its method's energies, and r²SCAN+rVV10's quantum vibrations of the atoms that the zero-point terms cover, with those under 50 cm⁻¹ raised to that. The spread is that of the methods with dispersion. It isn't the whole error, since tunnelling, other paths, anharmonic motion and the other atoms' entropy are left out. None is given where a barrier is too low for the theory, or from a molecule that the method binds by under 3kT. They haven't been checked against measurements, and aren't rates of growth or etching.", "tables": [{"of": "From the surface before the step over the saddle.", "rates": [{"celsius": 400, "log10_per_second": {"r²SCAN+rVV10": 2.7, "HSE06-D3(BJ)": 2.3, "rev-vdW-DF2": 2.1, "RPBE": 1.5}, "spread_in_decades": 0.6}, {"celsius": 550, "log10_per_second": {"r²SCAN+rVV10": 4.5, "HSE06-D3(BJ)": 4.2, "rev-vdW-DF2": 4.1, "RPBE": 3.6}, "spread_in_decades": 0.4}, {"celsius": 700, "log10_per_second": {"r²SCAN+rVV10": 5.8, "HSE06-D3(BJ)": 5.5, "rev-vdW-DF2": 5.4, "RPBE": 5.0}, "spread_in_decades": 0.4}]}, {"of": "Backwards from the path's end over the saddle. The molecule can desorb instead, so this doesn't rank gases by how readily they react.", "rates": [{"celsius": 400, "log10_per_second": {"r²SCAN+rVV10": 8.8, "HSE06-D3(BJ)": 8.7, "rev-vdW-DF2": 9.0, "RPBE": null}, "spread_in_decades": 0.3}, {"celsius": 550, "log10_per_second": {"r²SCAN+rVV10": 9.4, "HSE06-D3(BJ)": 9.3, "rev-vdW-DF2": 9.5, "RPBE": null}, "spread_in_decades": 0.2}, {"celsius": 700, "log10_per_second": {"r²SCAN+rVV10": 9.8, "HSE06-D3(BJ)": 9.7, "rev-vdW-DF2": null, "RPBE": null}}]}]}, "states": {"about": "All of these are r²SCAN+rVV10's, unless a key names another method. An atom's number is its place in the cell, and a bonded neighbour is any atom within about 1.3 times the sum of the covalent radii, which at a saddle can be a mere contact. Energies count from the surface before the step, with any arriving gas far away. An imaginary wavenumber is from DFT's curvature along a direction that the optimiser's model gave, so its size is a lower limit. Stiff vibrations are the harmonic ones above 1300 cm⁻¹, of the atoms around the reacting bonds alone. Atoms' moments are Hirshfeld's. A slab's gap and edges are those of the whole thin slab at its k-points, surface states and underside included, so they aren't the material's own. Those points omit Γ, so they can overstate even the slab's gap, and serve only to compare states. Where a molecule has no bound empty level, its LUMO is a state of its box. The dipole is the whole cell's, and is positive where its positive end is on top.", "in_order": [{"state": "the surface before the step", "is": "a minimum", "energy_eV": 0.0, "lengths_Å": {"H77–As3": 3.31, "C74–H77": 1.09, "Ga5–C74": 2.91, "Ga5–C73": 1.98}, "bonded_neighbours_Å": {"As3": "Ga6 2.40, Ga15 2.44, Ga5 2.55", "Ga5": "C73 1.98, As2 2.45, As17 2.49, As3 2.55", "C73": "H78 1.09, H79 1.09, C74 1.53, Ga5 1.98", "C74": "H76 1.09, H77 1.09, H75 1.09, C73 1.53", "H77": "C74 1.09"}, "bader_charges_e": {"As3": -0.56, "Ga5": 0.91, "C73": -0.34, "C74": 0.05, "H77": -0.02}, "moments_muB": {"cell": 1.0, "As3": 0.6}, "gap_eV": {"r²SCAN+rVV10": 0.55, "HSE06-D3(BJ)": 0.95}, "band_edges_from_the_vacuum_eV": {"r²SCAN+rVV10": {"highest_filled": -5.36, "lowest_empty": -4.81}, "HSE06-D3(BJ)": {"highest_filled": -5.54, "lowest_empty": -4.6}}, "dipole_e_Å": -0.07}, {"state": "the path's start", "is": "a minimum", "energy_eV": 0.0, "lengths_Å": {"H77–As3": 3.31, "C74–H77": 1.09, "Ga5–C74": 2.91, "Ga5–C73": 1.98}}, {"state": "the saddle", "is": "a saddle", "energy_eV": 1.48, "lengths_Å": {"H77–As3": 1.61, "C74–H77": 1.79, "Ga5–C74": 2.88, "Ga5–C73": 2.06}, "angles_deg": {"C74–H77–As3": 131}, "imaginary_wavenumber_per_cm": 788, "stiff_vibrations_per_cm": [1437, 1470, 1540, 3032, 3106, 3117, 3210], "bonded_neighbours_Å": {"As3": "H77 1.61, Ga6 2.42, Ga15 2.44, Ga5 2.48", "Ga5": "C73 2.06, As17 2.44, As2 2.46, As3 2.48", "C73": "H78 1.09, H79 1.09, C74 1.46, Ga5 2.06", "C74": "H75 1.08, H76 1.08, C73 1.46", "H77": "As3 1.61"}, "bader_charges_e": {"As3": -0.47, "Ga5": 0.88, "C73": -0.29, "C74": -0.09, "H77": -0.08}, "moments_muB": {"cell": 1.0, "C74": 0.44, "As3": 0.18}, "gap_eV": {"r²SCAN+rVV10": 1.12, "HSE06-D3(BJ)": 1.54}, "dipole_e_Å": 0.08}, {"state": "the path's end", "is": "a minimum", "energy_eV": 1.0, "lengths_Å": {"H77–As3": 1.51, "C74–H77": 3.54, "Ga5–C74": 2.82, "Ga5–C73": 2.04}, "stiff_vibrations_per_cm": [1438, 1478, 2186, 3033, 3097, 3139, 3235], "bonded_neighbours_Å": {"As3": "H77 1.51, Ga6 2.43, Ga15 2.46, Ga5 2.56", "Ga5": "C73 2.04, As2 2.45, As17 2.49, As3 2.56", "C73": "H78 1.09, H79 1.09, C74 1.44, Ga5 2.04", "C74": "H76 1.08, H75 1.08, C73 1.44", "H77": "As3 1.51"}, "bader_charges_e": {"As3": -0.3, "Ga5": 0.88, "C73": -0.29, "C74": -0.09, "H77": -0.21}, "moments_muB": {"cell": -1.0, "C74": -0.59}, "gap_eV": {"r²SCAN+rVV10": 0.75, "HSE06-D3(BJ)": 1.2}, "dipole_e_Å": -0.05}, {"state": "the surface after the step", "is": "a minimum", "lengths_Å": {"H77–As3": 1.51}, "stiff_vibrations_per_cm": [2182], "bonded_neighbours_Å": {"As3": "H77 1.51, Ga6 2.43, Ga15 2.48, Ga5 2.56", "Ga5": "As2 2.47, As17 2.48, As3 2.56", "H77": "As3 1.51"}, "bader_charges_e": {"As3": -0.29, "Ga5": 0.51, "H77": -0.21}, "moments_muB": {"cell": 1.0, "Ga5": 0.5, "As2": 0.11}, "gap_eV": {"r²SCAN+rVV10": 0.91, "HSE06-D3(BJ)": 1.18}, "band_edges_from_the_vacuum_eV": {"r²SCAN+rVV10": {"highest_filled": -4.59, "lowest_empty": -3.68}, "HSE06-D3(BJ)": {"highest_filled": -4.65, "lowest_empty": -3.47}}, "dipole_e_Å": -0.06}, {"state": "the leaving gas", "is": "a molecule of C₂H₄", "stiff_vibrations_per_cm": [1384, 1473, 1684, 3120, 3137, 3196, 3226], "bonded_neighbours_Å": {"C73": "H78 1.08, H79 1.08, C74 1.32", "C74": "H76 1.08, H75 1.08, C73 1.32"}, "bader_charges_e": {"C73": -0.03, "C74": -0.03}, "homo_lumo_gap_eV": {"r²SCAN+rVV10": 6.24, "HSE06-D3(BJ)": 7.1}}]}, "structures": {"about": "Positions in Å of the reacting groups and the atoms that hold them, with the vacuum along +z. The slab is periodic in its plane, so two bonded atoms may be printed a cell apart. The minima and saddles are r²SCAN+rVV10's.", "the path's start": "As2 3.96 1.11 15.51; As3 7.92 1.46 15.14; Ga5 5.75 2.79 15.42; Ga6 10.10 2.39 14.80; Ga15 7.97 -0.07 13.25; As17 5.99 4.10 13.32; C73 5.95 3.79 17.11; C74 6.12 2.86 18.31; H75 6.19 3.43 19.24; H76 5.29 2.17 18.40; H77 7.03 2.27 18.22; H78 6.79 4.48 17.01; H79 5.05 4.41 17.21", "the saddle": "As2 4.01 1.15 15.49; As3 7.96 1.43 15.08; Ga5 5.87 2.75 15.27; Ga6 10.14 2.42 14.79; Ga15 7.98 -0.18 13.25; As17 5.96 4.17 13.29; C73 6.27 3.36 17.19; C74 6.95 2.28 17.89; H75 7.94 2.42 18.30; H76 6.36 1.48 18.33; H77 7.71 1.22 16.66; H78 6.85 4.28 17.13; H79 5.27 3.56 17.57", "the path's end": "As2 3.98 1.09 15.53; As3 7.94 1.43 15.15; Ga5 5.77 2.76 15.41; Ga6 10.14 2.40 14.81; Ga15 7.97 -0.10 13.21; As17 5.98 4.11 13.32; C73 5.99 3.76 17.17; C74 6.31 2.78 18.18; H75 7.34 2.49 18.36; H76 5.54 2.21 18.68; H77 8.17 0.45 16.27; H78 6.77 4.50 16.99; H79 5.02 4.25 17.31"}, "run_times": ["relaxations with the learned potential PET-MAD and D3(BJ) (79 atoms): 19 s on 8 vCPUs (AMD EPYC).", "search for the step's paths with the learned potential PET-MAD and D3(BJ) (79 atoms): 1,454 s on 16 vCPUs (AMD EPYC).", "r²SCAN+rVV10 relaxation in our DFT code, with the learned potential PET-MAD choosing the steps, 2 runs (73 to 79 atoms): 408 to 1,319 s each on 16 vCPUs (AMD EPYC 9755, Intel Xeon).", "r²SCAN+rVV10 single point in our DFT code, with a search for lower electronic states, 5 runs (73 to 79 atoms): 241 to 384 s each on 16 vCPUs (AMD EPYC, Intel Xeon).", "r²SCAN+rVV10 search for saddles and their ends in our DFT code, with the learned potential PET-MAD choosing the steps (79 atoms): 3,886 s on 16 vCPUs (AMD EPYC).", "r²SCAN+rVV10 relaxation of a molecule in our DFT code, with the learned potential PET-MAD choosing the steps (6 atoms): 52 s on 8 vCPUs (Intel Xeon).", "r²SCAN+rVV10 single point of a molecule in our DFT code, with a search for lower electronic states (6 atoms): 78 s on 8 vCPUs (Intel Xeon).", "rev-vdW-DF2 single point of a molecule in our DFT code, with a search for lower electronic states (6 atoms): 40 s on 8 vCPUs (Intel Xeon).", "RPBE single point of a molecule in our DFT code, with a search for lower electronic states (6 atoms): 22 s on 8 vCPUs (Intel Xeon).", "HSE06-D3(BJ) single point of a molecule in our DFT code, with a search for lower electronic states (6 atoms): 44 s on 8 vCPUs (Intel Xeon).", "rev-vdW-DF2 single point in our DFT code, with a search for lower electronic states (79 atoms): 261 s on 16 vCPUs (Intel Xeon).", "RPBE single point in our DFT code, with a search for lower electronic states (79 atoms): 136 s on 16 vCPUs (Intel Xeon).", "HSE06-D3(BJ) single point in our DFT code, with a search for lower electronic states (79 atoms): 726 s on 32 vCPUs (Intel Xeon).", "rev-vdW-DF2 single points on 3 structures in our DFT code, with a search for lower electronic states (79 atoms): 642 s on 16 vCPUs (Intel Xeon).", "RPBE single points on 3 structures in our DFT code, with a search for lower electronic states (79 atoms): 302 s on 16 vCPUs (AMD EPYC).", "HSE06-D3(BJ) single points on 3 structures in our DFT code, with a search for lower electronic states (79 atoms): 2,324 s on 32 vCPUs (Intel Xeon).", "r²SCAN+rVV10 force constants by finite differences in our DFT code, 4 runs (73 to 79 atoms): 1,460 to 4,859 s each on 16 vCPUs (AMD EPYC, Intel Xeon).", "r²SCAN+rVV10 force constants by finite differences in our DFT code (6 atoms): 247 s on 8 vCPUs (Intel Xeon)."]}